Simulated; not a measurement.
{"formula": "PbTe", "space_group": "Fm-3m", "property": "the electronic and static permittivities, Born charges and optical vibrations at Γ", "method": {"name": "the dielectric response, starting from the crystal as relaxed in HSEsol", "program": "our DFT code", "run_in": "HSEsol", "as_run": ["Our DFT code calculated the response to a field and the vibrations at Γ by perturbation theory in HSEsol, for the relaxed crystal."], "by_quantity": ["birefringence: HSEsol, of the electrons alone, at long wavelengths; in size", "refractive index: HSEsol, of the electrons alone, at long wavelengths"], "in_general": "Perturbation theory gives the electronic permittivity and, except in most magnets, the Born charges. Where it can't take the ground state's functional, another stands in. Harmonic vibrations give the ions' part. Against measurements, r²SCAN's electronic permittivity was typically 5% off (HSE06's 2%), at worst 31% high or 66% low, and the top frequency 3%. Across 120 crystals, r²SCAN's static permittivity was typically 4% off below 20, and 21% above. Our DFT code gives the electrons' response and force constants. A repeat uses VASP. Our own scripts take slopes where runs give only forces or Berry phases, impose symmetry and sum rules, find the modes, and apply Gonze and Lee's formulas."}, "notes": ["Our DFT code calculated the response to a field and the vibrations at Γ by perturbation theory in HSEsol, for the relaxed crystal."], "structure": {"cell": {"a": 6.441}, "sites": [["Pb", "4a", 0, 0, 0], ["Te", "4b", 0.5, 0.5, 0.5]], "relaxed_in": "HSEsol", "starting_structure": "a measured one from the Crystallography Open Database"}, "values": {"electronic_permittivity": 23.91, "static_permittivity": 438.0, "refractive_index": 4.889, "birefringence": 0, "lowest_optical_vibration_at_Γ_in_cm⁻¹": 28, "highest_vibration_at_Γ_without_the_longitudinal_shift_in_cm⁻¹": 28, "highest_vibration_at_Γ_with_the_longitudinal_shift_in_cm⁻¹": 119}, "notes_on_the_results": {"notes": ["Electronic permittivity ε∞, with the ions held: 23.91. Well below the gap and above the vibrations, the mean gives a refractive index of 4.889.", "Born charges in e, as means over directions: Pb +5.85, Te −5.85.", "Static permittivity, with the ions free and the cell held: 438. The ions' part comes from the vibration at 28 cm⁻¹, whose kinetic energy is 62% Te and 38% Pb.", "Optical vibrations at Γ, without the longitudinal shift, in cm⁻¹: 28* (×3). Those marked * are infrared-active. With the field that a long polar wave brings, the highest frequency in any direction is 119 cm⁻¹."]}, "run_times": {"this_calculation": ["Our DFT code, HSEsol DFPT Γ-point phonons with their ground state (2 atoms, 7×7×7 k-mesh): 2.7 min on 16 vCPUs (Intel Xeon).", "Our DFT code, HSEsol single point (2 atoms, 5×5×5 k-mesh): 6 s on 16 vCPUs (Intel Xeon).", "Our DFT code, HSEsol DFPT permittivity and Born charges with their ground state (2 atoms, 5×5×5 k-mesh, 10×10×10 k-mesh for the field's response in a reduced basis, 3×3×3 k-mesh for the exact exchange in that response): 2.5 min on 16 vCPUs (Intel Xeon).", "Together these used 85 vCPU-minutes."]}}